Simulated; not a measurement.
{"formula": "CrOCl", "space_group": "Pmmn", "property": "the elastic constants, and the bulk, shear and Young's moduli", "method": {"name": "small strains, starting from the crystal as relaxed in r²SCAN", "program": "VASP 6.6.1", "run_in": "r²SCAN", "as_run": ["VASP strained the relaxed crystal, in r²SCAN."], "by_quantity": ["bulk modulus: r²SCAN, Hill's mean"], "in_general": "The cell is strained slightly along each independent direction, its atoms are relaxed, and the elastic constants are read from the stresses, in the ground state's own method and magnetic order. The moduli are Hill's means for a dense polycrystal at 0 K. They say how a perfect crystal gives at first, and nothing of when it yields or breaks. Our DFT code, VASP or ABINIT gives the forces and stresses, and our own scripts fit the constants to them. Outside our DFT code they also relax the atoms, and they correct VASP's stress for its cutoff."}, "notes": ["VASP strained the relaxed crystal, in r²SCAN."], "caution": "Some of these results are doubtful; see the notes after them.", "values": {"bulk_modulus_in_GPa": 37, "shear_modulus_in_GPa": 22, "Young's_modulus_in_GPa": 55}, "structure": {"origin_choice": 2, "cell": {"a": 3.192, "b": 3.862, "c": 8.004}, "sites": [["Cr", "2a", 0.25, 0.25, 0.1051], ["O", "2b", 0.25, 0.75, 0.0515], ["Cl", "2b", 0.25, 0.75, 0.6835]], "relaxed_in": "r²SCAN", "starting_structure": "a calculated one from the Materials Project"}, "notes_on_the_results": {"notes": ["Elastic constants in GPa (atoms relaxed under strains of about 1%, x along a and y in the plane of a and b): C₁₁ = 184, C₁₂ = 31.6, C₁₃ = 7.3, C₂₂ = 240, C₂₃ = 4.6, C₃₃ = 15.3, C₄₄ = 1.1, C₅₅ = 7.6, C₆₆ = 59.4.", "A polycrystal, by Hill's mean: bulk modulus 36.6 GPa, shear modulus 22.1 GPa, Young's modulus 55.1 GPa, Poisson's ratio 0.25. The crystal is so anisotropic that the mean is only a rough guide, since Reuss's and Voigt's bounds put the bulk modulus between 14.6 and 58.5 GPa and the shear modulus between 4.2 and 40.0 GPa."]}, "run_times": {"this_calculation": ["The learned potential PET-OMat, finite-difference Hessian to precondition DFT's relaxation, 7 runs (6 atoms): 9 to 10 s each on 4 vCPUs (AMD EPYC), summing to 68 s.", "VASP, r²SCAN relaxation in a fixed cell for the elastic constants, 7 runs (6 atoms, 180 k-points, spin-polarised): from 58 s (1 step) to 4.8 min (4 steps) on 16 vCPUs, summing to 25 min.", "Together these used 6.7 vCPU-hours."]}}